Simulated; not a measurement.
{"formula": "Bi2Ti2O7", "space_group": "C2/m", "property": "dielectric response", "method": {"name": "r²SCAN perturbation theory, at 0 K", "program": "dft", "known_error": "In our tests of r²SCAN on salts of Pb or Bi, without spin–orbit coupling, the static permittivity was typically 17% from the measured one and up to 68% (12 crystals), and no electronic permittivity under 10 was compared with a measurement."}, "notes": ["The indices and the reflectance, at normal incidence, hold well below the gap and above the vibrations, and the polarisability is by Clausius and Mossotti's relation. A single permittivity is a mean over directions, and the single index and the reflectance follow from the mean electronic permittivity. The principal indices are listed lowest first, and the birefringence is their spread.", "Tensors have x along a and y in the plane of a and b, and a Born tensor is that of the atom at its site's listed position, with a row for each direction of the field. An element's sites are numbered in the structure's order.", "The listed frequencies are harmonic, at Γ and transverse, with each degenerate set given once. Stability away from Γ wasn't calculated.", "The remaining notes are on the crystal's structure and ground state.", "With spin–orbit coupling a gap in r²SCAN is usually too narrow, so it needn't be nearer the real one than the gap without."], "structure": {"cell": {"a": 7.599, "b": 8.202, "c": 5.18, "beta": 96.19}, "sites": [["Bi", "4g", 0, 0.2845, 0], ["Ti", "4i", 0.2391, 0, 0.4595], ["O", "2c", 0, 0, 0.5], ["O", "4i", 0.3922, 0, 0.7719], ["O", "8j", 0.2254, 0.3278, 0.7408]], "relaxed_in": "r²SCAN", "starting_structure": "a calculated one from the Alexandria database"}, "values": {"static_permittivity": 24.6, "electronic_permittivity": 5.05, "ionic_permittivity": 19.6, "refractive_index": 2.25, "principal_refractive_indices": [2.193, 2.252, 2.293], "birefringence": 0.101, "reflectance_below_the_gap": 0.147, "electronic_polarisability_Å3_per_formula_unit": 22.0, "static_permittivity_tensor": [[42.2, 0, 0], [0, 14.0, 0], [0, 0, 17.6]], "electronic_permittivity_tensor": [[5.21, 0, -0.08], [0, 4.81, 0], [-0.08, 0, 5.12]], "born_charges_e": [{"site": "Bi", "mean": 4.64, "tensor": [[5.62, 0, -0.17], [0, 3.89, 0], [0.08, 0, 4.41]]}, {"site": "Ti", "mean": 4.67, "tensor": [[4.49, 0, 0.08], [0, 4.62, 0], [-0.4, 0, 4.91]]}, {"site": "O1", "mean": -2.68, "tensor": [[-5.58, 0, 0.74], [0, -1.19, 0], [1.47, 0, -1.27]]}, {"site": "O2", "mean": -2.75, "tensor": [[-2.01, 0, -1.43], [0, -2.55, 0], [-1.56, 0, -3.67]]}, {"site": "O3", "mean": -2.61, "tensor": [[-2.65, -0.35, 0.58], [0.08, -2.68, 1.49], [0.57, 1.54, -2.51]]}], "infrared_active_frequencies_cm-1": [101, 118, 150, 164, 191, 205, 225, 309, 342, 353, 497, 563, 630, 649, 831], "permittivity_that_each_adds": [9.22, 0.26, 1.27, 0.85, 1.93, 0.46, 1.23, 0.12, 0.74, 0.42, 0.04, 1.16, 1.1, 0.7, 0.06], "other_optical_frequencies_cm-1": [66, 77, 113, 137, 174, 198, 293, 311, 319, 381, 418, 450, 638, 654, 783], "highest_polar_longitudinal_frequency_cm-1": 871}, "measured": ["Measured on Bi2Ti2O7 (Fd-3m): static permittivity 104."], "ground_state": {"method": "r²SCAN", "program": "dft", "energy_above_hull_meV_per_atom": 47, "magnetic_order": "none"}, "notes_on_the_results": {"notes": ["Of the 19.6 that the ions add to the mean permittivity, 9.22 comes from the vibration at 101 cm⁻¹ (kinetic energy 46% O, 28% Ti and 26% Bi) and 1.93 from that at 191 cm⁻¹ (83% O and 15% Bi). The polar vibrations' mean frequency, weighted by what each adds and taken over inverse squares, is 132 cm⁻¹.", "The lowest optical vibration's kinetic energy is 54% Bi, 23% O and 23% Ti, and the highest one's 97% O.", "The structure's symmetry forbids piezoelectricity.", "The remaining notes are on the crystal's structure and ground state.", "Another structure of this formula, one from the Materials Project in space group Pna2_1, lies 29 meV per atom below the crystal.", "Without spin–orbit coupling, a wide gap in r²SCAN of an oxide of Bi is typically within about 10% of the measured edge of absorption."]}, "run_times": {"this_property": ["r²SCAN DFPT Γ-point phonons, permittivity and Born charges with their ground state (11 atoms, 54 k-points, 96-point k-mesh for the field's response in a reduced basis): 2.1 min on 16 vCPUs (AMD EPYC)."]}}